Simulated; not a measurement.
{"material": "amorphous SiO₂/largely crystalline HfO₂ with an oxide layer of 75% Nb and 25% Ca", "family": "dipole layers between amorphous silica and largely crystalline hafnia", "design": {"dopant": "Ca", "codopant": "Nb", "share": 75}, "added_cations_1e14_per_cm2": {"Ca": 1.81, "Nb": 5.44}, "method": "Learned potentials made this structure. NEP89 quenched the two films, and PET-MAD relaxed them, and then, with every mass set to 25 u, melted the middle of the stack at 5000 K, held it at 3200 K for 4.5 ps, cooled it to 1400 K in 9 ps and then to 100 K, and relaxed it. r²SCAN at 500 eV (PAW, Γ point, dipole correction) then relaxed it for up to 12 steps, towards 0.12 eV/Å. Atoms tagged 0 stayed where the potentials put them, and those tagged 2 moved as one body. The undoped stacks' and crystalline oxides' values were calculated beforehand in the DFT code, with the same PAW files. A threshold shift is the vacuum step of a blank, which is the same stack with a layer of HfO₂, less this stack's.", "check_against_measurements": "This method missed its check: for six elements, differences between mean shifts were 0.32 V off, where 0.25 was allowed and predicting no change gives 0.44. That supports a large change's direction, and not its size. The other quantities are unchecked. No measured shift was compared for Ca. No measured shift was compared for Nb.", "limits": "There is no silicon channel, gate metal or fixed charge, and the layer was put at the interface by hand. The potentials have no explicit long-range electrostatics. PET-MAD's energies favour large dipoles more than r²SCAN's do, so it probably exaggerates differences between layers. The slab's free faces can set its gap. The melt's height is fixed by an assumed volume for each oxide, which the added thickness mostly repeats.", "note": "This is one small glass. Its step scatters from glass to glass by 0.6 to 1.2 V, depending on the layer, so only the mean of many is a prediction. A state's shares are as the DFT code divides it among the atoms, and another division would give other shares.", "zero_of_the_shifts": "The blank only adds HfO₂ to HfO₂, which should shift nothing, yet its vacuum step lies 0.26 ± 0.05 V from that of the stack with no layer, for an unknown cause. So the zero of these shifts is unsure by about that much, and those from the blank were mostly more negative than the measured ones.", "threshold_shift_of_all_cells_V": {"mean": -0.289, "standard_error": 0.073, "cells": 126, "mean_from_the_stack_with_no_layer": -0.029}, "r2SCAN": {"vacuum_step_hafnia_less_silica_eV": -1.563, "slab_gap_eV": 3.255, "highest_filled_state_shares": {"O": 0.94, "Si": 0.03, "Hf": 0.0, "Ca": 0.01, "Nb": 0.01}, "lowest_empty_state_shares": {"O": 0.31, "Si": 0.0, "Hf": 0.04, "Ca": 0.0, "Nb": 0.64}, "threshold_shift_V": -0.365, "largest_force_left_eV_per_angstrom": 0.722, "dopants": {"Ca": {"effective_coordination_number": 4.58, "oxygen_bond_angstrom": 2.309, "share_of_its_oxygens_on_Si": 0.12, "share_of_its_oxygens_on_Hf": 0.38}, "Nb": {"effective_coordination_number": 4.73, "oxygen_bond_angstrom": 1.927, "share_of_its_oxygens_on_Si": 0.17, "share_of_its_oxygens_on_Hf": 0.54}}, "Si_O_Si_bridges": 45, "oxygens_on_one_Si": 6, "O_O_bonds": 0}, "structure_from_the_learned_potentials": {"cell_angstrom": [10.5, 10.5, 29.0], "elements": "O O O O Si O O Si Si Si O O Si O O O O Si Si O O O O O Si Si O Si O O O O O Si Si Si O Si Si Si Si O O O O O O Si O O O O O O O O O O Si Si Si O O Si O O Si O O O Si O O O O O Hf O O Hf O O O O Hf O O O O O O O Hf O Hf O Hf O O Hf O O Hf Hf Hf Hf O Hf Hf O O Hf O O Hf O O O O O O Hf Hf O Hf O O O O O Hf Hf Hf O O Hf O Hf O O Hf O O O O O O Ca O O Ca Nb O O O O O O Nb O O Nb Nb Nb O O O O Nb", "tags": "1011010000011000100100010110010101111111100011011001010111101110100100012111122221221221111122111222111211122112121221212111211212122222122112221111111111111111111111111", "positions_angstrom": [[2.118, 6.903, 10.377], [8.428, 9.501, 7.166], [1.209, 2.465, 9.388], [0.93, 6.259, 12.618], [6.46, 1.243, 5.689], [8.284, 8.112, 12.219], [7.334, 5.438, 5.406], [0.918, 10.482, 6.203], [5.293, 10.36, 7.934], [8.407, 6.592, 5.864], [3.147, 2.494, 5.772], [8.149, 6.549, 14.464], [7.116, 7.975, 11.057], [2.041, 4.934, 5.742], [6.105, 4.55, 7.656], [6.341, 0.931, 7.282], [5.08, 10.349, 9.499], [0.314, 2.493, 8.016], [7.405, 8.448, 7.861], [1.771, 9.923, 9.752], [0.814, 1.424, 6.926], [8.409, 8.034, 5.034], [5.873, 8.886, 7.472], [4.807, 5.17, 9.903], [0.693, 5.272, 6.61], [5.094, 10.309, 11.107], [5.471, 1.073, 15.948], [3.574, 0.929, 5.817], [9.287, 2.164, 8.409], [5.209, 2.655, 9.318], [3.861, 0.274, 7.293], [3.627, 10.017, 11.677], [2.281, 0.068, 5.305], [0.445, 9.436, 8.959], [1.99, 7.339, 11.964], [0.168, 5.034, 11.838], [6.692, 8.895, 14.254], [0.829, 6.576, 9.403], [8.998, 1.301, 9.74], [8.067, 8.107, 13.842], [2.069, 10.121, 11.331], [7.872, 6.982, 7.357], [10.147, 10.115, 5.255], [5.003, 0.852, 5.019], [6.026, 9.082, 11.526], [10.472, 7.944, 9.332], [0.218, 3.897, 7.275], [6.232, 2.318, 10.549], [1.589, 1.114, 11.736], [9.927, 5.966, 5.839], [1.153, 6.205, 7.838], [3.371, 7.329, 12.801], [7.592, 0.254, 5.029], [1.369, 8.853, 12.074], [3.555, 4.084, 7.783], [7.434, 1.344, 10.026], [4.789, 4.84, 12.569], [6.589, 6.458, 11.225], [0.82, 2.32, 10.982], [6.264, 4.364, 6.024], [5.682, 5.092, 11.306], [9.709, 10.37, 9.456], [10.449, 5.486, 10.267], [4.898, 4.13, 8.696], [9.729, 1.991, 11.018], [6.743, 2.852, 5.574], [3.355, 4.049, 6.157], [9.348, 4.646, 12.712], [0.94, 9.397, 7.407], [4.732, 4.597, 5.469], [8.635, 9.6, 5.556], [7.513, 8.354, 9.508], [4.564, 9.552, 22.166], [1.917, 2.678, 15.076], [10.345, 4.539, 15.492], [3.172, 4.335, 20.247], [9.687, 4.337, 18.658], [7.333, 0.806, 23.925], [2.035, 9.55, 21.959], [0.793, 2.553, 23.548], [7.333, 7.808, 23.937], [8.447, 4.269, 20.324], [7.333, 4.301, 23.931], [4.89, 4.306, 23.974], [4.554, 0.811, 18.722], [4.89, 7.8, 23.976], [4.568, 2.555, 22.16], [8.436, 7.837, 20.333], [0.824, 0.795, 19.583], [3.342, 6.03, 18.284], [5.918, 7.845, 19.938], [8.516, 6.117, 18.517], [6.038, 2.553, 23.554], [9.812, 9.552, 22.168], [4.558, 4.246, 18.35], [4.71, 8.168, 16.381], [7.233, 2.478, 19.84], [4.891, 0.805, 23.976], [7.284, 6.061, 21.976], [6.037, 9.552, 23.557], [0.668, 3.069, 17.823], [3.174, 7.742, 20.237], [6.891, 2.539, 16.373], [0.788, 6.053, 23.55], [1.811, 2.537, 19.748], [4.462, 7.869, 18.487], [8.39, 0.832, 20.33], [3.45, 7.803, 22.445], [6.032, 6.054, 23.557], [0.634, 4.22, 20.08], [2.901, 5.606, 15.145], [8.697, 7.804, 22.459], [3.263, 9.622, 18.404], [7.283, 9.554, 21.972], [6.989, 6.087, 19.888], [4.567, 6.055, 22.157], [10.145, 4.307, 23.978], [5.936, 4.331, 19.843], [2.086, 7.806, 23.923], [5.86, 6.176, 18.022], [9.813, 6.056, 22.164], [1.954, 5.969, 19.808], [7.236, 9.659, 19.836], [5.86, 9.7, 18.175], [3.453, 4.304, 22.442], [7.828, 0.359, 16.4], [3.241, 0.831, 20.346], [2.04, 2.555, 21.959], [7.5, 8.065, 16.613], [2.086, 4.3, 23.916], [6.114, 9.673, 16.02], [3.455, 0.803, 22.442], [8.701, 4.305, 22.457], [10.146, 0.804, 23.977], [9.816, 2.557, 22.164], [0.792, 9.55, 23.549], [0.479, 6.017, 18.272], [8.703, 0.804, 22.454], [2.086, 0.801, 23.913], [5.899, 0.747, 20.198], [1.894, 9.701, 19.894], [2.037, 6.059, 21.964], [10.144, 7.801, 23.981], [7.288, 2.559, 21.97], [6.913, 3.495, 14.386], [8.33, 2.876, 18.097], [5.498, 1.312, 11.612], [4.303, 3.865, 14.409], [1.099, 3.694, 11.782], [3.346, 2.523, 18.376], [0.914, 6.482, 15.888], [8.563, 4.351, 14.449], [10.419, 8.24, 17.029], [9.005, 2.554, 15.178], [5.295, 3.92, 16.531], [0.106, 0.649, 16.234], [0.651, 7.995, 19.875], [6.696, 3.756, 11.12], [9.704, 7.686, 18.721], [5.52, 6.203, 14.948], [2.28, 8.153, 15.273], [9.389, 9.798, 16.336], [0.405, 2.677, 15.95], [6.774, 6.366, 16.245], [9.261, 8.986, 14.611], [5.917, 2.291, 18.268], [8.827, 9.425, 18.417], [7.858, 4.805, 16.335], [3.669, 7.19, 14.709]]}, "structure_after_r2SCAN": {"cell_angstrom": [10.5, 10.5, 29.0], "elements": "O O O O Si O O Si Si Si O O Si O O O O Si Si O O O O O Si Si O Si O O O O O Si Si Si O Si Si Si Si O O O O O O Si O O O O O O O O O O Si Si Si O O Si O O Si O O O Si O O O O O Hf O O Hf O O O O Hf O O O O O O O Hf O Hf O Hf O O Hf O O Hf Hf Hf Hf O Hf Hf O O Hf O O Hf O O O O O O Hf Hf O Hf O O O O O Hf Hf Hf O O Hf O Hf O O Hf O O O O O O Ca O O Ca Nb O O O O O O Nb O O Nb Nb Nb O O O O Nb", "tags": "1011010000011000100100010110010101111111100011011001010111101110100100012111122221221221111122111222111211122112121221212111211212122222122112221111111111111111111111111", "positions_angstrom": [[2.184, 6.954, 10.229], [8.428, 9.501, 7.166], [1.248, 2.436, 9.356], [1.19, 6.222, 12.535], [6.46, 1.243, 5.689], [8.514, 8.03, 11.988], [7.334, 5.438, 5.406], [0.918, 10.482, 6.203], [5.293, 10.36, 7.934], [8.407, 6.592, 5.864], [3.147, 2.494, 5.772], [8.681, 6.557, 14.326], [7.191, 8.002, 11.014], [2.041, 4.934, 5.742], [6.105, 4.55, 7.656], [6.341, 0.931, 7.282], [5.144, 10.386, 9.506], [0.314, 2.493, 8.016], [7.405, 8.448, 7.861], [1.803, 9.915, 9.745], [0.814, 1.424, 6.926], [8.409, 8.034, 5.034], [5.873, 8.886, 7.472], [4.787, 5.16, 9.922], [0.693, 5.272, 6.61], [5.18, 10.339, 11.106], [5.692, 0.957, 16.074], [3.574, 0.929, 5.817], [9.287, 2.164, 8.409], [5.235, 2.669, 9.334], [3.861, 0.274, 7.293], [3.711, 10.033, 11.654], [2.281, 0.068, 5.305], [0.46, 9.451, 8.961], [2.176, 7.335, 11.818], [0.374, 5.037, 11.746], [7.078, 8.759, 14.055], [0.849, 6.618, 9.357], [9.036, 1.324, 9.76], [8.488, 8.057, 13.613], [2.148, 10.108, 11.313], [7.872, 6.982, 7.357], [10.147, 10.115, 5.255], [5.003, 0.852, 5.019], [6.177, 9.165, 11.542], [10.466, 7.965, 9.335], [0.218, 3.897, 7.275], [6.262, 2.36, 10.562], [1.646, 1.09, 11.721], [9.927, 5.966, 5.839], [1.153, 6.205, 7.838], [3.666, 7.261, 12.392], [7.592, 0.254, 5.029], [1.516, 8.812, 12.067], [3.555, 4.084, 7.783], [7.479, 1.396, 10.088], [4.849, 4.98, 12.628], [6.57, 6.526, 11.213], [0.9, 2.302, 10.953], [6.264, 4.364, 6.024], [5.69, 5.159, 11.298], [9.734, 10.389, 9.476], [10.551, 5.484, 10.218], [4.898, 4.13, 8.696], [9.804, 2.018, 11.018], [6.743, 2.852, 5.574], [3.355, 4.049, 6.157], [9.544, 4.703, 12.584], [0.94, 9.397, 7.407], [4.732, 4.597, 5.469], [8.635, 9.6, 5.556], [7.529, 8.38, 9.478], [5.217, 9.543, 21.788], [2.374, 2.553, 14.724], [10.694, 4.416, 15.715], [3.798, 4.325, 19.895], [10.322, 4.314, 18.075], [7.986, 0.797, 23.547], [2.688, 9.541, 21.581], [1.446, 2.543, 23.17], [7.986, 7.799, 23.559], [9.11, 4.273, 19.873], [7.986, 4.292, 23.554], [5.543, 4.297, 23.596], [5.131, 0.792, 18.299], [5.542, 7.791, 23.598], [5.221, 2.545, 21.782], [9.121, 7.804, 19.944], [1.432, 0.726, 19.263], [3.928, 6.011, 17.958], [6.595, 7.787, 19.614], [9.123, 6.134, 18.029], [6.691, 2.544, 23.176], [10.464, 9.543, 21.79], [5.118, 4.228, 18.129], [5.45, 7.889, 16.145], [7.882, 2.483, 19.498], [5.544, 0.796, 23.598], [7.937, 6.052, 21.598], [6.69, 9.543, 23.179], [1.207, 2.848, 17.532], [3.814, 7.73, 19.909], [7.178, 2.498, 16.201], [1.441, 6.044, 23.172], [2.372, 2.492, 19.388], [5.099, 7.801, 18.217], [9.033, 0.83, 19.965], [4.103, 7.794, 22.067], [6.685, 6.044, 23.179], [1.266, 4.243, 19.59], [3.325, 5.283, 14.831], [9.35, 7.795, 22.081], [3.884, 9.554, 18.01], [7.936, 9.545, 21.594], [7.672, 6.02, 19.508], [5.22, 6.046, 21.779], [10.798, 4.297, 23.601], [6.551, 4.342, 19.611], [2.739, 7.797, 23.545], [6.463, 6.065, 17.73], [10.466, 6.047, 21.786], [2.537, 5.958, 19.44], [7.858, 9.651, 19.48], [6.451, 9.614, 17.881], [4.106, 4.295, 22.064], [8.226, 0.406, 15.938], [3.884, 0.784, 19.964], [2.693, 2.546, 21.581], [8.072, 8.167, 16.344], [2.739, 4.291, 23.538], [6.548, 9.615, 15.78], [4.108, 0.794, 22.065], [9.354, 4.296, 22.079], [10.799, 0.795, 23.599], [10.468, 2.547, 21.787], [1.444, 9.541, 23.171], [1.104, 6.053, 17.876], [9.356, 0.795, 22.076], [2.739, 0.792, 23.535], [6.55, 0.727, 19.772], [2.542, 9.668, 19.523], [2.69, 6.05, 21.586], [10.797, 7.792, 23.603], [7.941, 2.55, 21.592], [7.361, 3.206, 14.186], [8.839, 2.824, 17.653], [5.524, 1.359, 11.639], [4.512, 3.429, 14.205], [1.273, 3.68, 11.706], [3.878, 2.502, 18.041], [1.453, 6.367, 15.562], [8.928, 4.19, 14.33], [10.883, 8.179, 16.538], [9.775, 2.494, 14.572], [5.589, 3.764, 16.209], [0.59, 0.547, 15.943], [1.299, 7.987, 19.44], [6.673, 3.806, 11.156], [10.319, 7.668, 18.304], [6.107, 6.091, 14.56], [3.069, 7.848, 14.927], [9.79, 9.761, 16.003], [0.902, 2.505, 15.66], [7.247, 6.501, 15.919], [9.66, 9.036, 14.242], [6.406, 2.435, 18.092], [9.429, 9.457, 18.045], [8.108, 4.727, 16.029], [4.228, 6.719, 14.181]]}, "run_times": ["melt and quench of 2 cells with the learned potential PET-MAD, 64 runs (169 atoms): 3,051 to 6,367 s each on 4 vCPUs (AMD EPYC).", "r²SCAN relaxation, 128 runs (169 atoms): 98 to 828 s each on 16 vCPUs (AMD EPYC, Intel Xeon).", "HSE06 single point, 3 runs (169 atoms): 492 to 898 s each on 16 vCPUs (AMD EPYC, Intel Xeon)."]}